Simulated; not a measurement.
{"formula": "SrGa12O19", "space_group": "P6_3/mmc", "property": "surface energy and band edges", "of": {"face": "(1 0 -1 0)", "termination": "Sr (out of SrGa6O2), with O at 0.16 Å, half a plane of O at 0.82 Å, Ga6O2 (out of SrGa6O2) at 1.67 Å and 2 O at 1.79 Å beneath it as cut"}, "method": {"name": "r²SCAN on a slab, with HSE06 for the band edges that are marked so", "program": "dft", "known_error": "In our tests on ten faces, ionisation energies were on average 0.4 eV off in HSE06 and 0.8 in r²SCAN, and up to 1.1 and 1.7 too low (MgO), and seven faces' affinities 0.3 and 0.4 eV off on average, and up to 0.9 and 1.2; the surface energy is untested."}, "notes": ["The band edges are the crystal's own, and leave out the face's states in the gap.", "The cut isn't flat, but goes round some atoms.", "The cut breaks 13.6 Ga–O (1.83 to 2.07 Å) and 6.1 Sr–O (2.80 to 2.90 Å) bonds per nm², for the two new faces together.", "The slab is bare and stoichiometric. A learned potential (PET-OMat) chose its cut and starting positions, from which r²SCAN relaxed it, with its middle held. A reconstruction may have been missed.", "The remaining notes are on the crystal's structure and ground state.", "The gap in r²SCAN is typically 20 to 30% too narrow, by our tests."], "caution": "Some of these results are doubtful; see the notes after them.", "values": {"surface_energy_J_per_m2": 1.74, "ionisation_energy_eV": 6.84, "electron_affinity_eV": 3.94, "ionisation_energy_hse06_eV": 7.59, "electron_affinity_hse06_eV": 3.61, "gap_at_face_eV": 0.75, "filled_surface_states_above_valence_top_eV": 1.83, "empty_surface_states_below_conduction_bottom_eV": 0.32, "tensile_surface_stress_averaged_over_directions_N_per_m": 0.8, "outer_atoms_move_out_from_slab_middle_A": {"Sr": -0.17}}, "structure": {"cell": {"a": 5.799, "c": 22.778}, "sites": [["Sr", "2c", "1/3", "2/3", 0.25], ["Ga", "2a", 0, 0, 0], ["Ga", "2b", 0, 0, 0.25], ["Ga", "4f", "1/3", "2/3", 0.5273], ["Ga", "4f", "1/3", "2/3", 0.69], ["Ga", "12k", 0.1681, 0.3362, 0.1095], ["O", "4e", 0, 0, 0.1501], ["O", "4f", "1/3", "2/3", 0.0553], ["O", "6h", 0.8177, 0.6354, 0.25], ["O", "12k", 0.1554, 0.3108, 0.5526], ["O", "12k", 0.4955, 0.991, 0.1502]], "relaxed_in": "r²SCAN", "starting_structure": "a calculated one from the Materials Cloud three-dimensional crystals database, as copied in the data set Massive Atomic Diversity", "slab": {"atoms": 256, "thickness_A": 20.1, "surface_cell": {"a": 5.8, "b": 22.78, "gamma": 90.0}}}, "ground_state": {"method": "r²SCAN", "program": "dft", "energy_above_hull_meV_per_atom": 0, "magnetic_order": "none"}, "notes_on_the_results": {"notes": ["The surface stress isn't converged with thickness: a thinner slab gives 0.4 N/m."]}, "run_times": {"this_property": ["The learned potential PET-OMat, first guess at the structure, which DFT may not use (64 atoms): 12 s on 4 vCPUs (AMD EPYC).", "The learned potential PET-OMat, screening and relaxations of candidate slabs, 8 runs: from 10 s (at most 128 atoms) to 13 min (at most 200 atoms, 4 faces) on 16 vCPUs, summing to 54 min.", "r²SCAN single point, 11 runs: from 20 s (64 atoms, 32 k-points) to 20 min (192 atoms, 30 k-points, cell with vacuum) on 16 vCPUs (Intel Xeon), summing to 70 min.", "r²SCAN single point, 3 runs (64 atoms): from 82 s (20 k-points) to 4.3 min (70 k-points) on 4 vCPUs (Intel Xeon), summing to 8.9 min.", "r²SCAN single point, 3 runs (320 atoms, 30 k-points, cell with vacuum): 29 to 38 min each on 32 vCPUs (Intel Xeon), summing to 1.7 h.", "r²SCAN single point (64 atoms, 300 k-points): 4 s on one H100 GPU.", "r²SCAN relaxation in a fixed cell, 5 runs (cell with vacuum): from 2.2 min (192 atoms, 3 k-points, 7 steps) to 12 min (192 atoms, 14 k-points, 6 steps) on 16 vCPUs (Intel Xeon), summing to 37 min.", "r²SCAN relaxation in a fixed cell (320 atoms, 14 k-points, cell with vacuum, 8 steps): 25 min on 32 vCPUs (Intel Xeon).", "r²SCAN single point with band energies (256 atoms, 10 k-points, bands at 13 k-points, cell with vacuum): 10 min on 16 vCPUs (Intel Xeon).", "r²SCAN single point with band energies (64 atoms, 16 k-points, bands at 1 k-point): 32 s on 4 vCPUs (Intel Xeon).", "HSE06 single point with band energies (64 atoms, 16 k-points, bands at 1 k-point): 31 s on 32 vCPUs (AMD EPYC).", "HSE06 single point (192 atoms, 3 k-points, cell with vacuum): 8.6 min on 16 vCPUs (Intel Xeon).", "Together these used 117 vCPU-hours and 4 s of an H100.", "These runs were for 5 cuts of its faces together."]}}